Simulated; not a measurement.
{"material": "amorphous SiO₂/largely crystalline HfO₂ with an oxide layer of 75% Ga and 25% Be", "family": "dipole layers between amorphous silica and largely crystalline hafnia", "design": {"dopant": "Be", "codopant": "Ga", "share": 75}, "added_cations_1e14_per_cm2": {"Be": 1.81, "Ga": 5.44}, "method": "Learned potentials made this structure. NEP89 quenched the two films, and PET-MAD relaxed them, and then, with every mass set to 25 u, melted the middle of the stack at 5000 K, held it at 3200 K for 4.5 ps, cooled it to 1400 K in 9 ps and then to 100 K, and relaxed it. r²SCAN at 500 eV (PAW, Γ point, dipole correction) then relaxed it for up to 12 steps, towards 0.12 eV/Å. Atoms tagged 0 stayed where the potentials put them, and those tagged 2 moved as one body. The undoped stacks' and crystalline oxides' values were calculated beforehand in the DFT code, with the same PAW files. A threshold shift is the vacuum step of a blank, which is the same stack with a layer of HfO₂, less this stack's.", "check_against_measurements": "This method missed its check: for six elements, differences between mean shifts were 0.32 V off, where 0.25 was allowed and predicting no change gives 0.44. That supports a large change's direction, and not its size. The other quantities are unchecked. No measured shift was compared for Be. No measured shift was compared for Ga.", "limits": "There is no silicon channel, gate metal or fixed charge, and the layer was put at the interface by hand. The potentials have no explicit long-range electrostatics. PET-MAD's energies favour large dipoles more than r²SCAN's do, so it probably exaggerates differences between layers. The slab's free faces can set its gap. The melt's height is fixed by an assumed volume for each oxide, which the added thickness mostly repeats.", "note": "This is one small glass. Its step scatters from glass to glass by 0.6 to 1.2 V, depending on the layer, so only the mean of many is a prediction. A state's shares are as the DFT code divides it among the atoms, and another division would give other shares.", "zero_of_the_shifts": "The blank only adds HfO₂ to HfO₂, which should shift nothing, yet its vacuum step lies 0.26 ± 0.05 V from that of the stack with no layer, for an unknown cause. So the zero of these shifts is unsure by about that much, and those from the blank were mostly more negative than the measured ones.", "threshold_shift_of_all_cells_V": {"mean": 0.163, "standard_error": 0.08, "cells": 128, "mean_from_the_stack_with_no_layer": 0.428}, "r2SCAN": {"vacuum_step_hafnia_less_silica_eV": -3.0, "slab_gap_eV": 2.854, "highest_filled_state_shares": {"O": 0.95, "Si": 0.03, "Hf": 0.01, "Ga": 0.01, "Be": 0.0}, "lowest_empty_state_shares": {"O": 0.41, "Si": 0.0, "Hf": 0.53, "Ga": 0.06, "Be": 0.0}, "threshold_shift_V": 1.407, "largest_force_left_eV_per_angstrom": 0.229, "dopants": {"Be": {"effective_coordination_number": 3.39, "oxygen_bond_angstrom": 1.599, "share_of_its_oxygens_on_Si": 0.29, "share_of_its_oxygens_on_Hf": 0.71}, "Ga": {"effective_coordination_number": 4.03, "oxygen_bond_angstrom": 1.861, "share_of_its_oxygens_on_Si": 0.41, "share_of_its_oxygens_on_Hf": 0.73}}, "Si_O_Si_bridges": 39, "oxygens_on_one_Si": 18, "O_O_bonds": 0}, "structure_from_the_learned_potentials": {"cell_angstrom": [10.5, 10.5, 28.0], "elements": "O O O Si O O Si O O Si Si Si O O Si Si O Si O Si O Si Si Si O O Si O Si O O O Si Si O O Si O O Si O O Si O O O O O O O O O O Si O Si Si O O Si O O O O O O O O Si O O O O O O O Hf Hf Hf Hf Hf Hf O Hf O Hf O O O O Hf O Hf O O O Hf O O Hf O O O O O O Hf Hf O O O O Hf Hf O O O O O O O O O O Hf O O O O O Hf Hf Hf Hf O Hf O Hf O O O O O Hf Ga O Be Ga O Be O O O O Ga O O Ga O Ga O Ga O", "tags": "1001000010000011101111011111001000101000010000101111001100011000011101012112222121111112122211222211221111112121212121112122212122112222121212211111111111111111111", "positions_angstrom": [[1.114, 10.366, 12.837], [1.394, 6.51, 7.292], [8.62, 4.161, 5.035], [0.777, 6.719, 10.87], [8.257, 10.079, 8.575], [5.277, 7.773, 5.507], [3.845, 8.242, 6.075], [9.301, 0.424, 6.473], [5.029, 8.496, 9.814], [4.896, 7.31, 8.785], [1.675, 0.043, 8.661], [8.517, 4.153, 8.163], [9.757, 8.275, 7.206], [2.667, 0.768, 7.624], [7.551, 0.71, 9.723], [4.917, 2.627, 14.213], [6.146, 2.63, 15.287], [6.628, 7.547, 6.361], [4.342, 5.961, 9.456], [1.886, 9.622, 11.667], [4.264, 2.175, 9.94], [8.705, 9.498, 15.135], [4.367, 3.67, 6.078], [0.946, 10.088, 16.337], [8.654, 1.249, 10.878], [1.194, 8.154, 11.479], [8.635, 5.173, 11.164], [8.096, 8.069, 15.502], [2.022, 5.938, 5.91], [6.277, 7.185, 7.928], [8.138, 0.237, 16.225], [3.202, 4.806, 5.943], [3.911, 0.792, 6.613], [8.727, 9.536, 7.124], [6.699, 2.053, 9.185], [3.847, 7.892, 7.679], [9.063, 2.247, 12.139], [3.892, 2.138, 5.655], [4.679, 3.568, 7.667], [0.535, 7.675, 8.013], [0.061, 2.708, 6.204], [7.434, 6.087, 11.667], [7.195, 4.681, 5.705], [7.486, 8.92, 6.293], [1.434, 8.998, 8.257], [0.747, 5.16, 5.193], [8.517, 3.734, 11.865], [3.81, 9.864, 5.832], [0.145, 7.01, 9.41], [6.552, 10.46, 10.759], [1.692, 5.884, 16.778], [2.785, 2.304, 12.114], [7.202, 4.192, 7.243], [10.064, 4.243, 5.855], [4.737, 5.867, 16.541], [3.766, 5.682, 10.953], [5.148, 2.332, 8.596], [7.341, 6.294, 5.644], [0.371, 0.977, 8.459], [4.184, 2.677, 11.484], [1.986, 10.448, 10.242], [2.702, 7.331, 5.32], [9.688, 4.899, 7.306], [8.979, 2.593, 8.28], [5.714, 4.137, 5.227], [4.479, 6.713, 12.022], [4.346, 4.271, 11.386], [8.42, 4.9, 9.566], [9.943, 1.676, 7.328], [3.397, 8.298, 15.301], [5.21, 1.019, 7.609], [3.415, 9.545, 12.221], [9.96, 0.818, 22.965], [4.528, 0.31, 17.514], [10.103, 10.065, 19.322], [1.211, 3.212, 20.949], [2.964, 4.629, 21.43], [1.211, 1.966, 22.537], [8.217, 7.211, 22.54], [8.132, 3.483, 18.488], [6.463, 4.63, 21.43], [8.198, 0.219, 18.44], [2.162, 0.088, 15.479], [8.251, 6.743, 19.05], [4.673, 3.554, 17.873], [4.705, 1.885, 18.775], [0.172, 7.186, 18.94], [8.222, 8.46, 20.958], [6.868, 1.874, 18.507], [1.213, 5.739, 21.15], [9.964, 9.875, 21.443], [1.214, 8.461, 20.957], [0.889, 1.539, 19.136], [8.774, 2.975, 16.51], [9.967, 8.507, 22.919], [2.962, 8.509, 22.913], [8.212, 1.964, 22.535], [2.96, 3.262, 22.905], [6.165, 6.177, 14.574], [4.76, 5.388, 18.574], [9.961, 3.26, 22.91], [4.712, 0.491, 21.146], [9.587, 4.879, 19.271], [6.517, 9.929, 19.334], [6.166, 7.135, 18.702], [8.086, 1.741, 13.436], [4.898, 8.933, 18.603], [6.686, 7.08, 16.338], [4.714, 5.743, 21.142], [9.317, 1.92, 19.004], [6.46, 3.26, 22.901], [3.433, 7.324, 18.326], [2.96, 9.877, 21.439], [1.693, 1.606, 13.572], [2.967, 6.066, 22.958], [6.599, 4.664, 19.353], [8.214, 0.487, 21.151], [0.826, 3.335, 18.009], [5.342, 2.195, 12.607], [2.803, 1.769, 19.246], [2.962, 0.821, 22.961], [0.075, 2.251, 12.534], [1.21, 0.489, 21.152], [4.71, 3.217, 20.946], [6.462, 9.878, 21.438], [5.54, 8.685, 16.72], [6.464, 6.067, 22.958], [3.76, 1.566, 14.614], [8.218, 3.212, 20.949], [8.215, 5.74, 21.146], [6.876, 10.497, 12.756], [4.221, 10.146, 15.522], [4.711, 1.967, 22.531], [4.715, 7.213, 22.536], [9.963, 6.065, 22.962], [9.964, 4.627, 21.435], [4.369, 4.14, 14.284], [1.214, 7.212, 22.541], [1.06, 8.934, 17.49], [6.465, 8.509, 22.91], [3.027, 9.608, 19.392], [4.713, 8.465, 20.954], [6.46, 0.82, 22.959], [1.094, 5.266, 18.492], [4.715, 8.578, 11.536], [6.199, 8.544, 12.618], [5.042, 5.193, 15.065], [3.086, 6.963, 16.387], [8.472, 9.726, 13.586], [10.152, 8.65, 18.354], [8.59, 8.534, 18.134], [10.282, 9.545, 15.402], [2.155, 5.828, 10.914], [5.808, 10.465, 14.406], [1.877, 8.211, 19.057], [1.008, 2.853, 14.957], [10.072, 5.87, 11.544], [7.777, 1.932, 15.272], [0.446, 0.92, 17.192], [6.267, 6.715, 12.817], [2.896, 4.958, 19.349], [0.134, 2.69, 16.413], [7.934, 5.757, 17.372]]}, "structure_after_r2SCAN": {"cell_angstrom": [10.5, 10.5, 28.0], "elements": "O O O Si O O Si O O Si Si Si O O Si Si O Si O Si O Si Si Si O O Si O Si O O O Si Si O O Si O O Si O O Si O O O O O O O O O O Si O Si Si O O Si O O O O O O O O Si O O O O O O O Hf Hf Hf Hf Hf Hf O Hf O Hf O O O O Hf O Hf O O O Hf O O Hf O O O O O O Hf Hf O O O O Hf Hf O O O O O O O O O O Hf O O O O O Hf Hf Hf Hf O Hf O Hf O O O O O Hf Ga O Be Ga O Be O O O O Ga O O Ga O Ga O Ga O", "tags": "1001000010000011101111011111001000101000010000101111001100011000011101012112222121111112122211222211221111112121212121112122212122112222121212211111111111111111111", "positions_angstrom": [[0.883, 10.389, 12.695], [1.394, 6.51, 7.292], [8.62, 4.161, 5.035], [0.762, 6.654, 10.844], [8.257, 10.079, 8.575], [5.277, 7.773, 5.507], [3.845, 8.242, 6.075], [9.301, 0.424, 6.473], [4.903, 8.452, 9.875], [4.896, 7.31, 8.785], [1.675, 0.043, 8.661], [8.517, 4.153, 8.163], [9.757, 8.275, 7.206], [2.667, 0.768, 7.624], [7.473, 0.684, 9.642], [4.652, 2.515, 14.053], [5.875, 2.743, 15.116], [6.628, 7.547, 6.361], [4.356, 5.923, 9.39], [1.781, 9.59, 11.662], [4.183, 2.092, 9.859], [8.532, 9.24, 14.809], [4.367, 3.67, 6.078], [0.746, 9.758, 16.015], [8.436, 1.219, 10.922], [1.232, 8.064, 11.5], [8.583, 5.214, 11.144], [7.859, 7.81, 15.04], [2.022, 5.938, 5.91], [6.277, 7.185, 7.928], [7.986, -0.118, 16.007], [3.202, 4.806, 5.943], [3.911, 0.792, 6.613], [8.727, 9.536, 7.124], [6.68, 2.086, 9.187], [3.847, 7.892, 7.679], [8.838, 2.303, 12.116], [3.892, 2.138, 5.655], [4.679, 3.568, 7.667], [0.535, 7.675, 8.013], [0.061, 2.708, 6.204], [7.484, 6.286, 11.592], [7.195, 4.681, 5.705], [7.486, 8.92, 6.293], [1.434, 8.998, 8.257], [0.747, 5.16, 5.193], [8.289, 3.798, 11.87], [3.81, 9.864, 5.832], [0.12, 7.021, 9.414], [6.427, 10.369, 10.577], [1.454, 5.583, 16.452], [2.614, 2.381, 11.927], [7.202, 4.192, 7.243], [10.064, 4.243, 5.855], [4.529, 5.599, 16.229], [3.735, 5.622, 10.852], [5.148, 2.332, 8.596], [7.341, 6.294, 5.644], [0.371, 0.977, 8.459], [4.065, 2.652, 11.362], [2.006, 10.392, 10.246], [2.702, 7.331, 5.32], [9.688, 4.899, 7.306], [8.979, 2.593, 8.28], [5.714, 4.137, 5.227], [4.378, 6.655, 11.966], [4.365, 4.224, 11.261], [8.396, 4.907, 9.561], [9.943, 1.676, 7.328], [3.233, 8.002, 14.973], [5.21, 1.019, 7.609], [3.276, 9.562, 12.378], [9.665, 0.476, 22.619], [4.247, 0.001, 17.133], [9.805, 9.663, 18.984], [0.916, 2.87, 20.603], [2.668, 4.287, 21.084], [0.916, 1.624, 22.191], [7.922, 6.869, 22.194], [7.857, 3.104, 18.204], [6.168, 4.288, 21.083], [7.933, -0.154, 18.136], [2.034, -0.231, 15.292], [7.988, 6.368, 18.722], [4.367, 3.246, 17.567], [4.415, 1.556, 18.412], [-0.118, 6.836, 18.593], [7.927, 8.118, 20.611], [6.579, 1.522, 18.19], [0.918, 5.397, 20.804], [9.669, 9.533, 21.097], [0.919, 8.119, 20.61], [0.633, 1.201, 18.777], [8.43, 2.588, 16.281], [9.672, 8.165, 22.573], [2.667, 8.167, 22.567], [7.917, 1.622, 22.189], [2.665, 2.92, 22.559], [6.011, 5.902, 14.309], [4.476, 5.09, 18.223], [9.666, 2.918, 22.564], [4.416, 0.149, 20.8], [9.304, 4.532, 18.956], [6.211, 9.589, 19.002], [5.9, 6.83, 18.341], [7.902, 1.705, 13.365], [4.628, 8.619, 18.196], [6.53, 6.827, 16.034], [4.419, 5.401, 20.796], [9.054, 1.547, 18.728], [6.165, 2.918, 22.555], [3.17, 7.02, 17.965], [2.665, 9.535, 21.093], [1.498, 1.647, 13.341], [2.672, 5.724, 22.612], [6.332, 4.365, 19.006], [7.919, 0.145, 20.804], [0.522, 2.991, 17.715], [5.172, 2.069, 12.475], [2.539, 1.466, 18.967], [2.667, 0.479, 22.615], [-0.125, 2.338, 12.414], [0.915, 0.147, 20.806], [4.414, 2.875, 20.6], [6.167, 9.536, 21.092], [5.362, 8.445, 16.344], [6.169, 5.725, 22.611], [3.554, 1.365, 14.388], [7.923, 2.87, 20.602], [7.92, 5.398, 20.8], [6.78, 10.536, 12.524], [4.043, 9.887, 15.103], [4.416, 1.625, 22.185], [4.42, 6.871, 22.19], [9.668, 5.723, 22.616], [9.669, 4.284, 21.088], [3.988, 3.982, 14.046], [0.919, 6.87, 22.195], [0.772, 8.586, 17.158], [6.17, 8.167, 22.564], [2.736, 9.296, 19.043], [4.418, 8.123, 20.608], [6.165, 0.478, 22.613], [0.815, 4.924, 18.122], [4.483, 8.529, 11.566], [5.93, 8.595, 12.711], [4.868, 4.936, 14.777], [2.852, 6.639, 16.004], [8.344, 9.666, 13.294], [9.855, 8.279, 17.991], [8.285, 8.162, 17.757], [10.113, 9.201, 15.052], [2.125, 5.746, 10.812], [5.871, 10.656, 14.388], [1.598, 7.887, 18.691], [0.875, 2.692, 14.879], [10.075, 5.788, 11.535], [7.218, 1.517, 15.113], [0.184, 0.576, 16.855], [6.189, 6.742, 12.691], [2.602, 4.671, 19.008], [-0.246, 2.342, 16.118], [7.737, 5.458, 17.027]]}, "run_times": ["melt and quench of 2 cells with the learned potential PET-MAD, 64 runs (163 atoms): 2,956 to 6,486 s each on 4 vCPUs (AMD EPYC).", "r²SCAN relaxation, 128 runs (163 atoms): 114 to 1,093 s each on 16 vCPUs (AMD EPYC, Intel Xeon).", "HSE06 single point, 4 runs (163 atoms): 380 to 1,127 s each on 16 vCPUs (AMD EPYC, Intel Xeon)."]}